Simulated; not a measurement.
{"formula": "SrAsO3", "space_group": "P1", "property": "electronic permittivity and Born charges", "method": {"name": "HSE06 perturbation theory, with the ions held, on the structure from r²SCAN", "program": "dft", "known_error": "In our tests of HSE06 on 19 crystals without moments, the electronic permittivity was typically 2% from the measured one, and at worst 35% too low."}, "notes": ["The indices and the reflectance, at normal incidence, hold well below the gap and above the vibrations, and the polarisability is by Clausius and Mossotti's relation. A single permittivity is a mean over directions, and the single index and the reflectance follow from the mean electronic permittivity. The principal indices are listed lowest first, and the birefringence is their spread.", "Tensors have x along a and y in the plane of a and b, and a Born tensor is that of the atom at its site's listed position, with a row for each direction of the field. An element's sites are numbered in the structure's order.", "The structure's stability wasn't tested in HSE06.", "The remaining notes are on the crystal's structure and ground state.", "The gap in r²SCAN is typically 20 to 30% too narrow, by our tests."], "caution": "The crystal's structure or ground state is in some doubt; see the notes after the results.", "structure": {"cell": {"a": 4.743, "b": 5.634, "c": 6.887, "alpha": 106.59, "beta": 106.83, "gamma": 90.72}, "sites": [["Sr", "1a", 0, 0, 0], ["Sr", "1a", -0.1664, 0.3217, 0.5429], ["As", "1a", 0.3063, 0.8351, 0.5281], ["As", "1a", 0.469, 0.4865, 0.0975], ["O", "1a", 0.0909, 0.9819, 0.369], ["O", "1a", 0.142, 0.7362, 0.6798], ["O", "1a", 0.107, 0.4039, 0.9397], ["O", "1a", 0.3961, 0.5596, 0.3771], ["O", "1a", 0.6155, 0.0241, 0.6734], ["O", "1a", 0.5835, 0.2078, 0.1355]], "relaxed_in": "r²SCAN", "starting_structure": "a calculated one from the Open Quantum Materials Database"}, "values": {"electronic_permittivity": 2.88, "refractive_index": 1.7, "principal_refractive_indices": [1.668, 1.707, 1.719], "birefringence": 0.05, "reflectance_below_the_gap": 0.067, "electronic_polarisability_Å3_per_formula_unit": 7.73, "electronic_permittivity_tensor": [[2.83, -0.06, -0.01], [-0.06, 2.87, 0.01], [-0.01, 0.01, 2.95]], "born_charges_e": [{"site": "Sr1", "mean": 2.55, "tensor": [[2.5, -0.1, -0.13], [-0.04, 2.44, -0.12], [-0.08, -0.06, 2.71]]}, {"site": "Sr2", "mean": 2.52, "tensor": [[2.31, 0.1, 0.3], [0, 2.7, -0.21], [0.14, -0.18, 2.53]]}, {"site": "As1", "mean": 3.42, "tensor": [[3.41, -0.15, -0.05], [0.03, 3.42, 0.13], [-0.19, 0.57, 3.42]]}, {"site": "As2", "mean": 2.2, "tensor": [[2.13, -0.39, 0.11], [-0.4, 1.81, 0.2], [0.26, -0.07, 2.66]]}, {"site": "O1", "mean": -1.74, "tensor": [[-1.54, 0.47, -0.2], [0.38, -1.92, 0.43], [-0.07, 0.33, -1.77]]}, {"site": "O2", "mean": -1.76, "tensor": [[-1.78, -0.39, 0.48], [-0.37, -1.67, 0.04], [0.53, 0.12, -1.83]]}, {"site": "O3", "mean": -1.78, "tensor": [[-1.96, -0.36, -0.66], [-0.06, -1.4, 0.11], [-1.01, -0.13, -1.97]]}, {"site": "O4", "mean": -1.9, "tensor": [[-1.6, 0.38, 0.7], [0.56, -1.51, -0.62], [0.93, -0.38, -2.58]]}, {"site": "O5", "mean": -1.74, "tensor": [[-1.85, -0.36, -0.37], [-0.44, -1.58, -0.12], [-0.49, -0.25, -1.78]]}, {"site": "O6", "mean": -1.76, "tensor": [[-1.62, 0.81, -0.18], [0.34, -2.29, 0.17], [-0.02, 0.07, -1.39]]}]}, "ground_state": {"method": "r²SCAN", "program": "dft", "energy_above_hull_meV_per_atom": 68, "magnetic_order": "none"}, "notes_on_the_results": {"notes": ["The remaining notes are on the crystal's structure and ground state.", "The crystal's relaxation moved far from the starting structure."]}, "run_times": {"this_property": ["HSE06 single point (10 atoms, 18 k-points): 12 s on 16 vCPUs (Intel Xeon).", "HSE06 DFPT permittivity and Born charges with their ground state (10 atoms, 18 k-points, further k-points of its own for the field's response): 39 s on 16 vCPUs (Intel Xeon).", "Together these used 14 vCPU-minutes."]}}